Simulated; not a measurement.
{"formula": "HoRuGe", "space_group": "Pnma", "property": "electric field gradients and quadrupole couplings", "method": {"name": "r²SCAN", "program": "our DFT code", "known_error": "In our tests on 74 crystals, 83 quadrupole couplings of various elements lay typically 10% from the measured ones, and within 25% four times in five, though small ones can be far off."}, "notes": ["The gradients are for atoms at rest. Vzz is the tensor's principal value of largest size. A coupling is the size of eQVzz/h, for the isotope's tabulated quadrupole moment Q (Stone, IAEA, INDC(NDS)-0833, 2021).", "In our tests on five metals of lanthanides with 4f in the core, each relaxed in both codes, our DFT code's and VASP's gradients at atoms other than the lanthanide and Pt differed by up to a quarter, and small ones and their asymmetries by more.", "Any hyperfine field from the 4f moments of Ho is left out.", "The remaining notes are on the crystal's structure and ground state.", "A real form can lie above another if it is made at high pressure or temperature. DFT can also misrank two forms, as r²SCAN puts rutile above anatase, and hcp Co above bcc.", "Ho is calculated as trivalent, with its 4f electrons held in the core, so their moment and levels are left out. Its PAW file is pslibrary's, regenerated with an added f projector that was set by agreement with VASP."], "caution": "Some of these results are doubtful; see the notes after them.", "values": {"sites": {"Ho": {"Vzz_1e21_V_per_m2": null}, "Ru": {"Vzz_1e21_V_per_m2": 6.25, "asymmetry": 0.2, "isotope": "101Ru", "quadrupole_coupling_size_MHz": 69.6, "highest_NQR_line_MHz": 20.7}, "Ge": {"Vzz_1e21_V_per_m2": 5.81, "asymmetry": 0.16, "Vzz_axis": "at 56° to its shortest bond (to Ru)", "isotope": "73Ge", "quadrupole_coupling_size_MHz": 27.5, "highest_NQR_line_MHz": 4.58}}}, "structure": {"cell": {"a": 6.987, "b": 4.396, "c": 7.16}, "sites": [["Ho", "4c", 0.0151, 0.25, 0.1923], ["Ru", "4c", 0.3459, 0.25, 0.9363], ["Ge", "4c", 0.2026, 0.25, 0.6062]], "relaxed_in": "r²SCAN", "starting_structure": "a calculated one from the Materials Project"}, "ground_state": {"method": "r²SCAN", "program": "our DFT code", "energy_above_hull_meV_per_atom": 49, "magnetic_order_without_4f_moments": "none"}, "notes_on_the_results": {"notes": ["In 10²¹ V/m², Vzz comes out as +6.55 (asymmetry 0.73) at Ho. That isn't given as a value, since the 4f electrons are frozen as a round shell, which leaves out their own gradient.", "By Löwdin's projections, Ge's p orbital along the axis of Vzz holds 0.96 electrons, and the two across it 1.00 each on average. These counts move charge from anions to cations, so they compare only between sites with like neighbours, and to about 0.03 electron. In our tests an imbalance of under 0.2 electron followed the gradient poorly.", "At Ru, a coarser mesh of k-points may change the gradient by up to a quarter, or by 0.04 × 10²¹ V/m² where it is small.", "The remaining notes are on the crystal's structure and ground state.", "The crystal lies 49 meV per atom above another structure of this formula, one from Alexandria in space group I4/mmm."]}, "run_times": {"this_property": ["Our DFT code, r²SCAN single point with electric field gradients (12 atoms, 882 k-points): 20 s on 16 vCPUs (AMD EPYC).", "Our DFT code, r²SCAN single point with electric field gradients (12 atoms, 400 k-points): 31 s on 4 vCPUs (AMD EPYC).", "Our DFT code, r²SCAN single point (12 atoms, 400 k-points): 66 s on 4 vCPUs (AMD EPYC).", "Together these used 12 vCPU-minutes."]}}